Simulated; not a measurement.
{"series": "dmap* + HCOOH* → Hdmap* + HCOO* (Hdmap is 1-dimethylamino-2-propanol, C5H13NO) (dmap is 1-dimethylamino-2-propoxide, C5H12NO), on the clean faces of conductors", "what_changes": "the face", "about": "These values are gathered from the members' own records, and the series may have further members that aren't given here. A pair of members is compared in the methods that have both. The methods disagree on it if two put it in opposite orders, each by more than any stated margin, and it's otherwise too close to tell if one is within that margin. Signs are counted likewise. A percentage is null where the mean size is within the margin. Agreement between methods doesn't show that they're right.", "quantities": [{"quantity": "the reaction's energy, in eV", "methods_and_checks": ["Plane-wave PAW DFT. rev-vdW-DF2 made the structures and vibrations, from starts that learned potentials proposed, and r²SCAN+rVV10, optB88-vdW and RPBE are single points on those structures. optB88-vdW is close kin to rev-vdW-DF2, so their agreement shows little, and RPBE has no dispersion, so it binds large fragments too weakly. A star marks what is adsorbed. Each fragment is alone in its cell on a clean face, where a film that grows is crowded and rough. Energies are electronic, with no zero-point energy unless they say so. Against 9 binding energies of H, O and small molecules on Ru, Rh and Ir, derived from measurements, the mean absolute error was 0.33 eV (29% of the mean size) in rev-vdW-DF2, 0.49 (43%) in r²SCAN+rVV10, 0.33 (29%) in optB88-vdW and 0.29 (25%) in RPBE. In rev-vdW-DF2, all of them were too strong. RPBE's error is mostly that of NH₃ and two alkanes, which it binds too weakly or not at all. In rev-vdW-DF2, 7 differences between them of over 0.2 eV (0.61 on average) were 25% off, and 100% had the right sign. So rev-vdW-DF2 missed our pass mark (0.2 eV and 25%, with differences under 50% off and 85% right in sign). Trends between faces are barely tested. No measured case had a halogen, a precursor or a large ligand, or was on Mo or a compound."], "members": [{"member": "Cu(111)", "rev-vdW-DF2": -0.07, "r²SCAN+rVV10": 0.02, "optB88-vdW": -0.11, "RPBE": -0.28}, {"member": "Ni(111)", "rev-vdW-DF2": 0.13, "r²SCAN+rVV10": 0.24, "optB88-vdW": 0.08, "RPBE": -0.08}], "agreement": {"margin": 0.05, "all methods but RPBE": {"on_each_member's_sign": {"agree": 1, "disagree": 0, "too_close_to_tell": 1}, "on_each_pair's_order": {"agree": 1, "disagree": 0}}, "all methods": {"on_each_member's_sign": {"agree": 0, "disagree": 1, "too_close_to_tell": 1}, "on_each_pair's_order": {"agree": 1, "disagree": 0}}, "r²SCAN+rVV10 against rev-vdW-DF2": {"on_each_member's_sign": {"agree": 1, "disagree": 0, "too_close_to_tell": 1}, "on_each_pair's_order": {"agree": 1, "disagree": 0}, "mean_difference": 0.1, "mean_absolute_difference_as_percent_of_the_mean_size": 100.0, "mean_absolute_difference_in_changes_between_members_as_percent_of_their_mean_size": 10.0}, "optB88-vdW against rev-vdW-DF2": {"on_each_member's_sign": {"agree": 2, "disagree": 0}, "on_each_pair's_order": {"agree": 1, "disagree": 0}, "mean_difference": -0.045, "mean_absolute_difference_as_percent_of_the_mean_size": 45.0, "mean_absolute_difference_in_changes_between_members_as_percent_of_their_mean_size": 5.0}, "RPBE against rev-vdW-DF2": {"on_each_member's_sign": {"agree": 1, "disagree": 1}, "on_each_pair's_order": {"agree": 1, "disagree": 0}, "mean_difference": -0.21, "mean_absolute_difference_as_percent_of_the_mean_size": 210.0, "mean_absolute_difference_in_changes_between_members_as_percent_of_their_mean_size": 0.0}}}, {"quantity": "the barrier, as the rise from the reactants to the highest of them, the top and the products, in eV", "methods_and_checks": ["Plane-wave PAW DFT. rev-vdW-DF2 made the structures and vibrations, from starts that learned potentials proposed, and r²SCAN+rVV10, optB88-vdW and RPBE are single points on those structures. optB88-vdW is close kin to rev-vdW-DF2, so their agreement shows little, and RPBE has no dispersion, so it binds large fragments too weakly. A star marks what is adsorbed. Each fragment is alone in its cell on a clean face, where a film that grows is crowded and rough. Energies are electronic, with no zero-point energy unless they say so. Against 15 barriers of small molecules on Ru, Rh, Ir and NiAl, derived from measurements (three are those of functionals that match molecular beams, one of them RPBE), the mean absolute error was 0.41 eV (46% of the mean size) in rev-vdW-DF2, 0.50 (55%) in r²SCAN+rVV10, 0.35 (39%) in optB88-vdW and 0.16 (18%) in RPBE. On average rev-vdW-DF2 put the 7 from the gas 0.56 eV (77%) too low, the 5 splittings on the surface 0.29 eV (31%) too low and the 3 recombinations 0.28 eV (22%) too high. In rev-vdW-DF2, 29 differences between them of over 0.2 eV (0.87 on average) were 58% off, and 86% had the right sign. So rev-vdW-DF2 missed our pass mark (0.2 eV and 25%, with differences under 50% off and 85% right in sign). RPBE met it. Trends between faces are barely tested. No measured case had a halogen, a precursor or a large ligand, or was on Mo or a silicide."], "members": [{"member": "Cu(111)", "note": "On the lowest proposed path DFT found no saddle, and its start relaxed straight to the products.", "rev-vdW-DF2": 0.01, "r²SCAN+rVV10": 0.1, "optB88-vdW": 0.0, "RPBE": 0.06}, {"member": "Ni(111)", "note": "In DFT a rough band between a minimum of the reactants and one of the products showed no saddle above both, so the top is the highest minimum on it.", "r²SCAN+rVV10": 0.25, "RPBE": 0.67}]}]}